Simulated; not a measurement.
{"formula": "Sr2InGaO5", "space_group": "Cmc2_1", "property": "Seebeck coefficient against doping and temperature", "of": {"carriers": "holes"}, "method": {"name": "Boltzmann equation at a constant relaxation time, on r²SCAN's bands with spin–orbit coupling", "program": "The DFT code and BoltzTraP2 26.3.1", "known_error": "In our only tests with gaps over 1 eV in r²SCAN, on three oxides and TiCoSb, whose gaps reach 2.2 eV, it fell short of all 14 measured coefficients, typically by a third. Our checks add no k-points between the lines that a note describes, so a value can occasionally be off by several times what they show, above all where many bands cross near an edge, as in a supercell."}, "notes": ["Each mass is that of one parabolic band with as many holes and the same conductivity or Seebeck coefficient.", "While one sign of carrier conducts, the coefficient depends on how the relaxation time changes with energy, and not on its length. The second set of values has scattering in proportion to the density of states, which in doped crystals missed measurements by more, nearly always falling short, and sometimes had the wrong sign.", "Doping only moves the Fermi level in the static crystal's bands, which is crude at 10²¹ per cm³. Phonon drag and polarons are left out, and whether the crystal can be so doped or so heated isn't calculated.", "The remaining notes are on the crystal's structure and ground state.", "The gap in r²SCAN is typically 20 to 30% too narrow, by our tests."], "caution": "Some of these results are doubtful; see the notes after them.", "structure": {"cell": {"a": 3.286, "b": 14.198, "c": 10.529}, "sites": [["Sr", "4a", 0, 0.1184, 0], ["Sr", "4a", 0, 0.1324, 0.4251], ["In", "4a", 0, 0.2177, 0.7047], ["Ga", "4a", 0, 0.4948, 0.2376], ["O", "4a", 0, 0.0539, 0.6758], ["O", "4a", 0, 0.2868, 0.0685], ["O", "4a", 0, 0.2955, 0.3385], ["O", "4a", 0, 0.3764, 0.6962], ["O", "4a", 0, 0.5002, 0.9121]], "relaxed_in": "r²SCAN", "starting_structure": "a calculated one from the Alexandria database"}, "values": {"net_doping_per_cm3": [1e+18, 1e+19, 1e+20, 1e+21], "seebeck_coefficient_microvolt_per_K": {"300 K": [731, 532, 334, 137], "600 K": [787, 588, 390, 192], "900 K": [823, 625, 426, 229]}, "seebeck_coefficient_with_scattering_by_density_of_states_microvolt_per_K": {"300 K": [717, 519, 321, 122], "600 K": [763, 564, 366, 164], "900 K": [794, 595, 397, 197]}, "seebeck_coefficient_by_axis_microvolt_per_K": {"a": {"300 K": [735, 537, 338, 138], "600 K": [798, 600, 402, 207], "900 K": [854, 656, 458, 264]}, "b": {"300 K": [687, 488, 292, 117], "600 K": [872, 673, 478, 308], "900 K": [951, 753, 555, 361]}, "c": {"300 K": [730, 532, 334, 137], "600 K": [782, 584, 385, 186], "900 K": [810, 612, 413, 213]}}, "conductivity_over_relaxation_time_1e18_per_ohm_m_s": {"300 K": [0.0096, 0.096, 0.95, 9.2], "600 K": [0.0078, 0.078, 0.78, 7.3], "900 K": [0.0062, 0.062, 0.61, 5.8]}, "conductivity_over_relaxation_time_by_axis_1e18_per_ohm_m_s": {"a": {"300 K": [0.0058, 0.058, 0.58, 5.7], "600 K": [0.0049, 0.049, 0.49, 4.6], "900 K": [0.0043, 0.043, 0.42, 4.1]}, "b": {"300 K": [0.00032, 0.0032, 0.031, 0.22], "600 K": [0.00028, 0.0028, 0.028, 0.28], "900 K": [0.00038, 0.0038, 0.038, 0.4]}, "c": {"300 K": [0.023, 0.23, 2.3, 22], "600 K": [0.018, 0.18, 1.8, 17], "900 K": [0.014, 0.14, 1.4, 13]}}, "fermi_level_below_the_valence_band_top_eV": {"300 K": [-0.16, -0.1, -0.04, 0.03], "600 K": [-0.37, -0.26, -0.13, 0.0], "900 K": [-0.61, -0.43, -0.25, -0.06]}, "conductivity_mass_in_electron_masses": {"300 K": [2.9, 2.9, 3.0, 3.1], "600 K": [3.6, 3.6, 3.6, 3.9], "900 K": [4.6, 4.6, 4.6, 4.9]}, "seebeck_mass_in_electron_masses": {"300 K": [6.3, 6.3, 6.2, 5.4], "600 K": [4.8, 4.8, 4.8, 4.5], "900 K": [4.3, 4.3, 4.3, 4.1]}, "highest_power_factor_over_relaxation_time_1e10_W_per_m_K2_s": {"300 K": 18, "600 K": 27, "900 K": 30}, "doping_at_that_power_factor_per_cm3": {"300 K": 6e+20, "600 K": 1e+21, "900 K": 1e+21}, "seebeck_coefficient_at_that_power_factor_microvolt_per_K": {"300 K": 176, "600 K": 192, "900 K": 229}, "gap_of_these_bands_eV": 2.94}, "ground_state": {"method": "r²SCAN", "program": "dft", "energy_above_hull_meV_per_atom": 21, "magnetic_order": "none"}, "notes_on_the_results": {"notes": ["The bands have a gap of 2.94 eV, against a gap of 2.94 eV without spin–orbit coupling.", "Within 0.3 eV of their top, the valence bands have maxima at a point near k = (0.28, 0, 0) (2 valleys), at Γ (one valley, in one spin–orbit branch, 0.18 eV lower), at a point near k = (0, 0.68, 0.5) (2 valleys, 0.19 eV lower), at the zone-boundary point k = (0.5, 0.5, 0.5) (one valley, in one spin–orbit branch, 0.20 eV lower) and further off at other points. Here k is in the reciprocal axes of the conventional cell. Valleys with a barrier of under 15 meV between them count as one. Where the coupling parts the spins, a valley that is named for a point may lie beside it. Where two bands cross, the interpolation can make the crossing look like a valley.", "The sums count the calculated bands' states within 1.2 eV of the band edges, with BoltzTraP2's limit on the Fermi function's argument (fd._FD_XMAX) set to 60. For the second set, our script finds the mean squared velocity at each energy in bins of 0.005 meV, on up to eight randomly shifted k-meshes.", "BoltzTraP2 interpolated the bands from 945 k-points that symmetry leaves distinct, and misses further points near the edges by about 1 meV. The crystal's lattice planes lie up to 10.5 Å apart, so each k-point near a band edge was put on a line of 16 across the zone, at right angles to those planes. As a check, the sums were repeated with lines of half as many, and with a Fourier series that is smoother from one line to the next, each time with other random shifts. That changes the given tables of Seebeck coefficients and conductivities by 4% or less, with a coefficient's size taken as at least 86 μV/K and at most 500.", "The values without an axis are for grains of all orientations side by side. It can conduct under 5% as well along b as it does at best, so the coefficient there is of little use.", "The highest power factor is sought among the dopings of 10¹⁷ to 10²¹ per cm³ that give the coefficient the carriers' own sign, and leave the Fermi level within 0.5 eV of the gap. At 600 and 900 K it is still rising at one of those limits."]}, "run_times": {"this_property": ["r²SCAN+SOC single point with band energies, 3 runs (18 atoms, 81 k-points): from 22 s (bands at 27 k-points) to 1.8 min (bands at 195 k-points) on 16 vCPUs (AMD EPYC), summing to 2.9 min.", "r²SCAN+SOC single point with band energies, 3 runs (18 atoms, 81 k-points): from 5.1 min (bands at 240 k-points) to 8.9 min (bands at 241 k-points) on 16 vCPUs (Intel Xeon), summing to 22 min.", "BoltzTraP2, band interpolation and Boltzmann transport, 3 runs (18 atoms, 34 bands): from 30 s (517 irreducible k-points) to 52 s (945 irreducible k-points) on 4 vCPUs (AMD EPYC), summing to 2.0 min.", "BoltzTraP2, band interpolation and search for valleys (18 atoms, 34 bands, 230 irreducible k-points): 5 s on 4 vCPUs (AMD EPYC).", "Together these used 6.9 vCPU-hours."]}}